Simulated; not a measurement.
{"formula": "OsTe2", "space_group": "Pa-3", "property": "an insulator's quasiparticle gap, as photoemission measures it", "method": {"name": "G₀W₀, starting from the crystal as relaxed in HSE06", "program": "dft", "settings": {"start": "r²SCAN"}, "in_general": "One step of many-body perturbation theory corrects a starting functional's band edges for screened exchange and correlation. Excitons, phonons and spin–orbit coupling, which usually lower absorption edges, are left out. Started from r²SCAN it averaged 0.1 eV above 24 simple solids' measured gaps, and started from HSE06 0.3, scattering by 0.2. From r²SCAN, shallow filled d levels left gaps too narrow, by 1.4 eV in CuCl and 0.5 in ZnO, probably partly because our basis is incomplete. The DFT code calculates the quasiparticle levels. Our own scripts extrapolate them in plane waves and k-points, interpolate the corrections onto the crystal's denser bands, and for heavy atoms may estimate spin–orbit coupling from its effect in r²SCAN.", "caveats": ["Those differ slightly, which adds to the error of any difference between the runs, and can by itself fail a check."]}, "structure": {"cell": {"a": 6.398}, "sites": [["Os", "4a", 0, 0, 0], ["Te", "8c", 0.374, 0.374, 0.374]], "relaxed_in": "HSE06", "starting_structure": "a measured one from the Crystallography Open Database"}, "values": {"band_gap_by_G₀W₀_from_r²SCAN_in_eV": null, "least_direct_gap_by_G₀W₀_from_r²SCAN_in_eV": null, "excess_of_the_least_direct_gap_over_the_band_gap_by_G₀W₀_from_r²SCAN_in_eV": null}, "notes_on_the_results": {"notes": ["G₀W₀ from r²SCAN: no result. It moves a filled level above an empty one. Either r²SCAN has the bands at the gap in the wrong order, or our one step of GW wrongly closes a narrow gap, as its incomplete basis wrongly narrows r²SCAN's in pyrite. It counts as no value, but on 64 k-points and with nothing extrapolated, the start's gap was 0.15 eV, and G₀W₀'s was −0.06."]}, "run_times": {"this_calculation": ["G₀W₀@r²SCAN quasiparticle energies with their ground state, 2 runs (12 atoms, 691 bands, 100 eV screening cutoff): 4.6 min (32 k-points) and 18 min (4×4×4 k-mesh) on 16 vCPUs (Intel Xeon).", "G₀W₀@r²SCAN quasiparticle energies with their ground state, 3 runs (12 atoms, 4 k-points): from 57 s (691 bands, 100 eV screening cutoff) to 6.6 min (1,356 bands, 165 eV screening cutoff) on 4 vCPUs (AMD EPYC), summing to 9.5 min.", "G₀W₀@r²SCAN quasiparticle energies with their ground state (12 atoms, 4 k-points, 2,589 bands, 260 eV screening cutoff): 41 s on 16 vCPUs (AMD EPYC).", "Together these used 6.9 vCPU-hours."]}}